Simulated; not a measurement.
{"material": "amorphous SiO₂/largely crystalline HfO₂ with an oxide layer of 50% Mo and 50% Tm", "family": "dipole layers between amorphous silica and largely crystalline hafnia", "design": {"dopant": "Mo", "codopant": "Tm", "share": 50}, "added_cations_1e14_per_cm2": {"Mo": 3.63, "Tm": 3.63}, "method": "Learned potentials made this structure. NEP89 quenched the two films, and PET-MAD relaxed them, and then, with every mass set to 25 u, melted the middle of the stack at 5000 K, held it at 3200 K for 4.5 ps, cooled it to 1400 K in 9 ps and then to 100 K, and relaxed it. r²SCAN in our DFT code at 500 eV (PAW, Γ point, dipole correction) then relaxed it for up to 12 steps, towards 0.12 eV/Å. Atoms tagged 0 stayed where the potentials put them, and those tagged 2 moved as one body. The undoped stacks' and crystalline oxides' values were calculated beforehand in our DFT code, with the same PAW files. A threshold shift is the vacuum step of a blank, which is the same stack with a layer of HfO₂, less this stack's. The learned potential is poor for open 4f shells, so it melted Lu in place of Tm, and only the DFT relaxation tells the two apart. There Tm is trivalent, with its 4f electrons held in the core, so their levels are left out of the gap.", "check_against_measurements": "This method missed its check: for six elements, differences between mean shifts were 0.32 V off, where 0.25 was allowed and predicting no change gives 0.44. That supports a large change's direction, and not its size. The other quantities are unchecked. No measured shift was compared for Mo. No measured shift was compared for Tm.", "limits": "There is no silicon channel, gate metal or fixed charge, and the layer was put at the interface by hand. The potentials have no explicit long-range electrostatics. PET-MAD's energies favour large dipoles more than r²SCAN's do, so it probably exaggerates differences between layers. The slab's free faces can set its gap. The melt's height is fixed by an assumed volume for each oxide, which the added thickness mostly repeats.", "note": "This is one small glass. Its step scatters from glass to glass by 0.6 to 1.2 V, depending on the layer, so only the mean of many is a prediction. A state's shares are as our DFT code divides it among the atoms, and another division would give other shares.", "caution": "Some of these results are doubtful; see the notes after them.", "zero_of_the_shifts": "The blank only adds HfO₂ to HfO₂, which should shift nothing, yet its vacuum step lies 0.26 ± 0.05 V from that of the stack with no layer, for an unknown cause. So the zero of these shifts is unsure by about that much, and those from the blank were mostly more negative than the measured ones. This layer's mean shift is negative from the blank and positive from the stack with no layer, so the calculation doesn't show which way it moves a threshold.", "threshold_shift_of_all_cells_V": {"mean": -0.023, "standard_error": 0.073, "cells": 126, "mean_from_the_stack_with_no_layer": 0.239}, "r2SCAN": {"vacuum_step_hafnia_less_silica_eV": -0.778, "slab_gap_eV": 2.562, "highest_filled_state_shares": {"Si": 0.0, "O": 0.93, "Hf": 0.06, "Tm": 0.0, "Mo": 0.0}, "lowest_empty_state_shares": {"Si": 0.0, "O": 0.38, "Hf": 0.04, "Tm": 0.01, "Mo": 0.57}, "threshold_shift_V": -0.463, "largest_force_left_eV_per_angstrom": 0.097, "dopants": {"Mo": {"effective_coordination_number": 4.35, "oxygen_bond_angstrom": 1.813, "share_of_its_oxygens_on_Si": 0.05, "share_of_its_oxygens_on_Hf": 0.47}, "Tm": {"effective_coordination_number": 5.36, "oxygen_bond_angstrom": 2.226, "share_of_its_oxygens_on_Si": 0.4, "share_of_its_oxygens_on_Hf": 0.35}}, "Si_O_Si_bridges": 43, "oxygens_on_one_Si": 10, "O_O_bonds": 0}, "structure_from_the_learned_potentials": {"cell_angstrom": [10.5, 10.5, 30.0], "elements": "Si Si O O O O Si Si O Si Si Si O O Si O O O O O Si Si Si O Si Si O O Si Si O Si O O O O O Si Si O O O O O O O O O O O Si O Si O O O Si O O O Si O O O O O O O O Si Si O O O O O Hf Hf Hf O O O Hf O O O O O Hf O Hf O Hf O O O O Hf O O Hf O Hf Hf Hf O O Hf Hf O Hf O O O O O Hf O O O O O Hf Hf Hf O Hf O Hf O O O O O O Hf O O O O O Hf O Hf O Tm O O O O O O Tm O O Tm Mo O O Mo O O Mo O O O Tm Mo O O", "tags": "11101110100010000010101010011111000100001110011001001010010111100110010111211111121212222121212112221222111211222212111221212112221111222222112111111111111111111111111111", "positions_angstrom": [[6.357, 0.433, 13.738], [8.204, 1.077, 9.263], [1.878, 5.697, 9.574], [2.651, 1.291, 7.236], [9.67, 1.258, 15.015], [10.421, 0.348, 12.533], [7.504, 8.855, 17.046], [8.625, 1.405, 6.126], [7.91, 7.382, 12.797], [2.862, 2.906, 7.166], [1.826, 6.92, 8.519], [10.411, 3.842, 6.077], [2.921, 5.706, 18.073], [6.499, 3.457, 7.4], [7.624, 4.631, 7.444], [4.256, 3.054, 6.245], [7.015, 5.874, 6.62], [8.949, 10.359, 5.704], [3.42, 8.682, 14.236], [7.37, 8.236, 5.578], [0.369, 0.712, 10.991], [3.783, 0.12, 7.273], [3.139, 4.681, 9.814], [3.461, 9.398, 6.242], [9.391, 1.254, 13.448], [7.291, 8.768, 8.784], [8.755, 1.414, 7.77], [7.375, 3.063, 15.567], [10.455, 3.477, 11.793], [8.005, 4.114, 10.342], [0.766, 2.285, 11.035], [4.093, 6.898, 11.184], [2.096, 7.242, 5.373], [6.136, 8.044, 7.894], [7.091, 1.838, 5.64], [3.066, 6.305, 12.308], [9.135, 4.276, 6.989], [0.604, 6.722, 5.86], [6.324, 7.329, 6.431], [3.176, 3.6, 8.625], [5.93, 4.775, 13.899], [6.212, 0.752, 15.315], [7.683, 2.472, 10.048], [7.843, 4.937, 9.008], [9.776, 2.42, 5.495], [7.398, 7.834, 10.164], [1.539, 8.37, 9.156], [1.421, 3.504, 6.66], [3.222, 7.095, 7.696], [9.562, 4.214, 10.703], [3.409, 7.758, 6.218], [8.639, 8.682, 7.825], [7.138, 6.859, 11.487], [4.869, 7.239, 5.709], [3.582, 8.369, 10.747], [10.0, 7.893, 5.595], [8.78, 8.806, 6.177], [1.727, 10.427, 10.563], [7.026, 10.352, 9.032], [7.264, 5.21, 11.336], [2.506, 4.759, 12.576], [5.527, 7.071, 11.951], [3.053, 3.942, 11.25], [5.224, 0.85, 7.049], [3.758, 9.966, 8.734], [0.885, 4.586, 12.476], [4.346, 5.795, 9.999], [0.204, 5.249, 5.24], [0.657, 6.54, 7.478], [2.676, 9.34, 9.803], [5.748, 2.313, 6.528], [9.518, 0.499, 10.078], [4.6, 3.302, 15.798], [5.762, 2.245, 20.968], [7.996, 2.45, 24.755], [7.905, 7.701, 18.128], [7.834, 3.801, 18.071], [5.647, 4.34, 20.457], [4.452, 7.823, 20.698], [3.739, 3.821, 19.69], [9.108, 6.48, 20.667], [2.746, 5.954, 24.748], [7.628, 7.759, 20.189], [10.438, 2.452, 24.698], [4.019, 5.787, 20.918], [7.998, 5.948, 24.75], [2.739, 9.453, 24.752], [10.391, 7.705, 22.741], [9.142, 7.702, 24.327], [4.041, 1.138, 19.219], [6.556, 9.449, 23.227], [10.026, 2.527, 20.877], [9.143, 0.699, 24.33], [2.117, 2.037, 21.021], [7.669, 4.196, 22.938], [5.496, 7.549, 18.99], [9.227, 9.027, 20.205], [3.89, 0.701, 24.328], [5.142, 0.7, 22.743], [7.671, 0.697, 22.942], [10.181, 0.596, 20.484], [5.142, 7.699, 22.741], [3.89, 7.702, 24.325], [3.892, 4.202, 24.329], [6.456, 0.776, 19.549], [6.791, 10.076, 17.847], [9.42, 2.758, 12.845], [1.306, 5.954, 23.222], [5.99, 6.422, 17.353], [6.462, 6.177, 21.108], [6.556, 5.948, 23.226], [7.67, 7.701, 22.94], [5.142, 4.2, 22.744], [10.393, 0.701, 22.742], [1.003, 9.541, 21.144], [10.439, 5.954, 24.695], [2.402, 2.37, 18.963], [9.162, 2.294, 17.402], [6.406, 9.297, 20.932], [2.42, 7.705, 22.933], [2.421, 0.704, 22.936], [2.93, 4.308, 14.016], [6.555, 2.447, 23.228], [7.731, 1.152, 16.547], [1.303, 9.454, 23.222], [8.269, 0.863, 19.944], [3.787, 0.965, 21.174], [10.434, 9.454, 24.697], [1.306, 2.453, 23.224], [2.745, 2.453, 24.753], [4.649, 6.231, 15.938], [9.381, 7.27, 15.772], [7.736, 3.943, 20.097], [2.494, 7.404, 19.933], [5.181, 9.449, 24.695], [9.143, 4.198, 24.325], [5.187, 2.449, 24.701], [5.188, 5.953, 24.701], [7.991, 9.45, 24.76], [2.421, 4.203, 22.938], [1.026, 5.843, 21.091], [9.82, 4.423, 20.563], [10.392, 4.199, 22.739], [0.317, 7.758, 20.458], [6.585, 8.036, 15.966], [0.524, 1.405, 16.703], [0.476, 8.484, 13.862], [9.534, 4.81, 18.554], [1.959, 7.086, 15.876], [8.578, 9.725, 16.186], [6.637, 2.083, 18.032], [5.787, 1.9, 13.184], [5.27, 7.586, 14.222], [0.821, 0.984, 18.809], [5.922, 4.75, 18.464], [2.805, 4.793, 16.039], [1.834, 8.585, 15.028], [0.162, 7.15, 18.358], [1.502, 9.996, 16.071], [9.793, 6.159, 17.12], [7.995, 0.381, 13.312], [1.265, 4.096, 19.494], [2.561, 5.438, 19.744], [3.671, 9.563, 21.058], [7.837, 5.468, 16.854], [0.439, 5.127, 16.337], [8.886, 8.606, 14.166], [5.855, 3.219, 14.606], [5.901, 9.461, 13.42], [2.058, 2.819, 17.02]]}, "structure_after_r2SCAN": {"cell_angstrom": [10.5, 10.5, 30.0], "elements": "Si Si O O O O Si Si O Si Si Si O O Si O O O O O Si Si Si O Si Si O O Si Si O Si O O O O O Si Si O O O O O O O O O O O Si O Si O O O Si O O O Si O O O O O O O O Si Si O O O O O Hf Hf Hf O O O Hf O O O O O Hf O Hf O Hf O O O O Hf O O Hf O Hf Hf Hf O O Hf Hf O Hf O O O O O Hf O O O O O Hf Hf Hf O Hf O Hf O O O O O O Hf O O O O O Hf O Hf O Tm O O O O O O Tm O O Tm Mo O O Mo O O Mo O O O Tm Mo O O", "tags": "11101110100010000010101010011111000100001110011001001010010111100110010111211111121212222121212112221222111211222212111221212112221111222222112111111111111111111111111111", "positions_angstrom": [[6.731, 0.28, 13.761], [8.207, 1.072, 9.266], [1.849, 5.678, 9.55], [2.651, 1.291, 7.236], [10.072, 1.112, 14.998], [10.716, 0.317, 12.458], [8.076, 8.629, 17.045], [8.625, 1.405, 6.126], [7.846, 7.241, 12.841], [2.862, 2.906, 7.166], [1.826, 6.92, 8.519], [10.411, 3.842, 6.077], [3.469, 5.416, 18.061], [6.499, 3.457, 7.4], [7.624, 4.631, 7.444], [4.256, 3.054, 6.245], [7.015, 5.874, 6.62], [8.949, 10.359, 5.704], [3.748, 8.385, 14.066], [7.37, 8.236, 5.578], [0.421, 0.75, 10.899], [3.783, 0.12, 7.273], [3.127, 4.689, 9.809], [3.461, 9.398, 6.242], [9.685, 1.081, 13.461], [7.291, 8.768, 8.784], [8.755, 1.414, 7.77], [7.822, 2.925, 15.713], [10.439, 3.437, 11.84], [7.962, 4.111, 10.354], [0.703, 2.346, 10.9], [4.04, 6.913, 11.206], [2.096, 7.242, 5.373], [6.136, 8.044, 7.894], [7.091, 1.838, 5.64], [2.958, 6.283, 12.237], [9.135, 4.276, 6.989], [0.604, 6.722, 5.86], [6.324, 7.329, 6.431], [3.176, 3.6, 8.625], [6.461, 4.59, 13.926], [6.662, 0.662, 15.329], [7.692, 2.473, 10.031], [7.843, 4.937, 9.008], [9.776, 2.42, 5.495], [7.394, 7.836, 10.176], [1.541, 8.365, 9.161], [1.421, 3.504, 6.66], [3.222, 7.095, 7.696], [9.462, 4.269, 10.892], [3.409, 7.758, 6.218], [8.639, 8.682, 7.825], [7.09, 6.824, 11.465], [4.869, 7.239, 5.709], [3.562, 8.397, 10.773], [10.0, 7.893, 5.595], [8.78, 8.806, 6.177], [1.772, 10.52, 10.41], [7.026, 10.352, 9.032], [7.12, 5.183, 11.276], [2.545, 4.713, 12.567], [5.494, 7.052, 11.945], [3.055, 3.914, 11.221], [5.224, 0.85, 7.049], [3.758, 9.966, 8.734], [0.927, 4.471, 12.564], [4.307, 5.83, 9.995], [0.204, 5.249, 5.24], [0.657, 6.54, 7.478], [2.682, 9.343, 9.787], [5.748, 2.313, 6.528], [9.51, 0.48, 10.085], [4.993, 3.118, 15.662], [6.374, 1.971, 20.948], [8.64, 2.17, 24.732], [8.486, 7.486, 18.123], [8.399, 3.565, 18.03], [6.245, 4.066, 20.425], [5.093, 7.53, 20.681], [4.33, 3.54, 19.686], [9.747, 6.191, 20.671], [3.39, 5.674, 24.726], [8.285, 7.479, 20.195], [11.082, 2.172, 24.675], [4.634, 5.502, 20.92], [8.642, 5.668, 24.727], [3.383, 9.173, 24.729], [11.036, 7.425, 22.718], [9.786, 7.421, 24.305], [4.613, 0.859, 19.196], [7.2, 9.169, 23.204], [10.566, 2.24, 20.86], [9.787, 0.418, 24.307], [2.677, 1.701, 20.979], [8.313, 3.916, 22.915], [6.051, 7.291, 18.933], [9.87, 8.737, 20.209], [4.534, 0.421, 24.305], [5.786, 0.42, 22.72], [8.315, 0.417, 22.919], [10.825, 0.332, 20.452], [5.786, 7.419, 22.718], [4.534, 7.422, 24.302], [4.536, 3.922, 24.306], [7.08, 0.507, 19.558], [7.319, 9.839, 17.808], [9.5, 2.59, 12.884], [1.95, 5.674, 23.199], [6.546, 6.181, 17.323], [7.067, 5.922, 21.071], [7.2, 5.668, 23.204], [8.314, 7.421, 22.917], [5.786, 3.92, 22.722], [11.037, 0.421, 22.719], [1.656, 9.267, 21.115], [11.083, 5.673, 24.672], [2.989, 2.098, 18.926], [9.695, 2.042, 17.392], [7.054, 8.996, 20.921], [3.064, 7.425, 22.91], [3.065, 0.424, 22.913], [3.153, 4.296, 13.946], [7.199, 2.167, 23.205], [8.235, 0.933, 16.544], [1.947, 9.174, 23.2], [8.906, 0.531, 19.876], [4.396, 0.682, 21.143], [11.078, 9.174, 24.674], [1.951, 2.173, 23.202], [3.389, 2.173, 24.73], [5.166, 6.059, 15.932], [9.928, 7.022, 15.761], [8.312, 3.687, 20.061], [3.118, 7.111, 19.936], [5.825, 9.169, 24.672], [9.787, 3.918, 24.302], [5.831, 2.169, 24.678], [5.832, 5.673, 24.678], [8.635, 9.17, 24.737], [3.065, 3.923, 22.915], [1.66, 5.568, 21.074], [10.42, 4.137, 20.528], [11.037, 3.919, 22.716], [0.96, 7.486, 20.444], [7.202, 7.821, 15.905], [1.05, 1.192, 16.646], [0.771, 8.273, 13.768], [10.116, 4.542, 18.519], [2.362, 6.898, 15.83], [9.128, 9.511, 16.167], [7.201, 1.833, 18.073], [6.281, 1.766, 13.165], [5.725, 7.422, 14.217], [1.4, 0.732, 18.74], [6.482, 4.511, 18.42], [3.274, 4.613, 16.009], [2.19, 8.341, 14.888], [0.742, 6.887, 18.339], [1.96, 9.787, 15.902], [10.367, 5.905, 17.105], [8.365, 0.091, 13.375], [1.861, 3.809, 19.507], [3.164, 5.163, 19.746], [4.339, 9.28, 21.056], [8.427, 5.272, 16.858], [0.963, 4.837, 16.29], [9.189, 8.284, 14.214], [6.373, 3.034, 14.625], [6.112, 9.378, 13.459], [2.605, 2.586, 16.999]]}, "notes_on_the_results": {"known_limit": "Where our DFT code holds a lanthanide's 4f shell in the core, it uses pslibrary's PAW files with an added f projector. That projector was set by agreement with VASP, so a repeat in VASP isn't wholly independent. "}, "run_times": ["melt and quench of 2 cells with the learned potential PET-MAD, 64 runs (170 atoms): 2,460 to 6,256 s each on 4 vCPUs (AMD EPYC, Intel Xeon).", "r²SCAN relaxation in our DFT code, 127 runs (170 atoms): 142 to 1,276 s each on 16 vCPUs (AMD EPYC, Intel Xeon).", "HSE06 single point in our DFT code, 4 runs (170 atoms): 620 to 1,234 s each on 16 vCPUs (AMD EPYC, Intel Xeon)."]}